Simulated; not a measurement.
{"material": "amorphous SiO₂/largely crystalline HfO₂ with an oxide layer of 75% Gd and 25% Zr", "family": "dipole layers between amorphous silica and largely crystalline hafnia", "design": {"dopant": "Zr", "codopant": "Gd", "share": 75}, "added_cations_1e14_per_cm2": {"Gd": 5.44, "Zr": 1.81}, "method": "Learned potentials made this structure. NEP89 quenched the two films, and PET-MAD relaxed them, and then, with every mass set to 25 u, melted the middle of the stack at 5000 K, held it at 3200 K for 4.5 ps, cooled it to 1400 K in 9 ps and then to 100 K, and relaxed it. r²SCAN in VASP at 420 eV (PAW, Γ point, dipole correction) then relaxed it for up to 12 steps, towards 0.12 eV/Å. Atoms tagged 0 stayed where the potentials put them, and those tagged 2 moved as one body. A threshold shift is the vacuum step of a blank, which is the same stack with a layer of HfO₂, less this stack's. The learned potential is poor for open 4f shells, so it melted Y in place of Gd, and only the DFT relaxation tells the two apart. There Gd is trivalent, with its 4f electrons held in the core, so their levels are left out of the gap. Our DFT code has no PAW file of Eu, Gd or Yb with 4f in the core, so VASP calculated these cells. The undoped ones are our DFT code's.", "check_against_measurements": "This method missed its check: for six elements, differences between mean shifts were 0.32 V off, where 0.25 was allowed and predicting no change gives 0.44. That supports a large change's direction, and not its size. The other quantities are unchecked. Measured with Gd alone, in other stacks: about −0.35 V from a cap of unknown dose, though +0.11 V without the gate's silicon overlayer (Caraveo-Frescas et al., Applied Physics Letters, 2012). No measured shift was compared for Zr.", "limits": "There is no silicon channel, gate metal or fixed charge, and the layer was put at the interface by hand. The potentials have no explicit long-range electrostatics. PET-MAD's energies favour large dipoles more than r²SCAN's do, so it probably exaggerates differences between layers. The slab's free faces can set its gap. The melt's height is fixed by an assumed volume for each oxide, which the added thickness mostly repeats.", "note": "This is one small glass. Its step scatters from glass to glass by 0.6 to 1.2 V, depending on the layer, so only the mean of many is a prediction. A state's shares are of its weight inside VASP's PAW spheres, and another division would give other shares.", "zero_of_the_shifts": "The blank only adds HfO₂ to HfO₂, which should shift nothing, yet its vacuum step lies 0.26 ± 0.05 V from that of the stack with no layer, for an unknown cause. So the zero of these shifts is unsure by about that much, and those from the blank were mostly more negative than the measured ones. This layer's mean shift is negative from the blank and positive from the stack with no layer, so the calculation doesn't show which way it moves a threshold.", "threshold_shift_of_all_cells_V": {"mean": -0.244, "standard_error": 0.07, "cells": 128, "mean_from_the_stack_with_no_layer": 0.021}, "r2SCAN": {"vacuum_step_hafnia_less_silica_eV": -2.118, "slab_gap_eV": 4.267, "highest_filled_state_shares": {"Si": 0.01, "O": 0.95, "Hf": 0.0, "Gd": 0.03, "Zr": 0.0}, "lowest_empty_state_shares": {"Si": 0.0, "O": 0.15, "Hf": 0.85, "Gd": 0.0, "Zr": 0.0}, "threshold_shift_V": 0.424, "largest_force_left_eV_per_angstrom": 0.191, "dopants": {"Gd": {"effective_coordination_number": 5.35, "oxygen_bond_angstrom": 2.3, "share_of_its_oxygens_on_Si": 0.6, "share_of_its_oxygens_on_Hf": 0.36}, "Zr": {"effective_coordination_number": 4.45, "oxygen_bond_angstrom": 2.045, "share_of_its_oxygens_on_Si": 0.44, "share_of_its_oxygens_on_Hf": 0.44}}, "Si_O_Si_bridges": 41, "oxygens_on_one_Si": 14, "O_O_bonds": 0}, "structure_from_the_learned_potentials": {"cell_angstrom": [10.5, 10.5, 29.0], "elements": "Si O O O O O Si O O O O O Si Si O Si O O O Si O O O Si O Si Si Si O O Si Si O Si Si Si O O O Si Si O Si O O Si O O O O O Si O Si O O O O Si O Si O Si O O O O O O O O O O O O O O O Hf Hf O O O O O Hf Hf Hf Hf O O O O O O O Hf O Hf Hf O Hf O Hf Hf O O O O O Hf O O O O O O Hf O O O Hf O O Hf Hf O Hf O O Hf O Hf Hf O Hf O O O O O O Hf Hf Gd O Gd O O O O O Zr Zr O Gd Gd O O O O O Gd O Gd", "tags": "110111110011111110000100100001110110001000001000001010101010001011100111111222121221212111212211212222212221112112122112121111122212212211122211111111111111111111111", "positions_angstrom": [[10.261, 1.73, 11.583], [5.67, 9.45, 14.612], [5.498, 1.942, 7.631], [9.051, 9.671, 13.822], [0.736, 2.766, 12.287], [3.573, 7.683, 9.914], [2.472, 6.627, 9.326], [1.334, 9.497, 13.655], [8.62, 5.064, 6.531], [3.021, 6.167, 7.837], [4.16, 0.906, 12.345], [7.924, 3.661, 10.498], [4.894, 8.504, 10.333], [7.385, 2.532, 11.527], [6.647, 3.324, 12.734], [6.105, 4.858, 12.834], [9.117, 5.777, 11.66], [2.45, 4.68, 5.628], [6.457, 4.384, 7.86], [3.416, 8.642, 6.092], [3.221, 0.674, 7.271], [8.128, 5.87, 9.16], [1.993, 8.897, 6.888], [6.089, 3.212, 6.809], [6.525, 5.628, 11.448], [8.752, 9.887, 7.153], [2.376, 6.126, 6.322], [6.188, 8.374, 7.643], [5.011, 3.895, 5.805], [3.883, 1.918, 9.79], [10.365, 9.475, 12.833], [4.753, 1.006, 10.851], [9.232, 0.253, 5.854], [7.948, 5.278, 10.65], [7.669, 4.532, 15.273], [0.744, 7.982, 7.415], [3.233, 3.182, 7.624], [9.786, 8.64, 7.326], [1.104, 7.498, 8.941], [7.53, 5.58, 7.647], [8.826, 3.444, 6.432], [0.48, 1.343, 7.471], [0.002, 1.269, 5.912], [3.533, 9.895, 5.062], [2.297, 5.434, 10.367], [3.462, 3.5, 6.024], [7.404, 2.807, 5.961], [4.726, 8.61, 7.025], [8.807, 0.345, 8.472], [3.287, 2.171, 5.118], [4.541, 4.76, 13.262], [3.953, 1.818, 8.173], [0.104, 0.156, 11.79], [2.821, 0.724, 5.665], [6.303, 1.528, 10.865], [9.991, 2.781, 5.504], [4.587, 10.087, 10.105], [9.069, 2.975, 7.974], [1.4, 10.158, 15.19], [6.768, 6.92, 7.225], [9.789, 1.638, 8.531], [0.836, 6.633, 6.484], [10.079, 6.564, 12.724], [7.237, 9.408, 6.979], [5.166, 8.329, 11.925], [10.356, 1.938, 9.979], [9.346, 6.893, 14.169], [3.229, 7.18, 5.411], [1.272, 0.677, 5.15], [8.017, 5.573, 16.48], [3.874, 2.163, 16.466], [6.112, 8.281, 9.267], [3.77, 7.25, 18.277], [9.06, 5.381, 20.272], [1.08, 1.975, 19.854], [10.144, 5.372, 23.889], [2.086, 5.378, 23.928], [7.654, 3.63, 22.12], [2.612, 1.875, 18.251], [0.938, 0.122, 23.509], [6.32, 3.646, 15.465], [10.181, 3.622, 21.932], [2.088, 8.872, 23.928], [9.206, 7.025, 18.307], [4.888, 5.384, 23.87], [10.479, 0.178, 19.783], [3.519, 8.877, 22.394], [10.403, 3.597, 19.812], [2.51, 5.582, 17.908], [6.352, 9.224, 19.528], [4.89, 1.883, 23.872], [1.098, 8.866, 20.126], [10.18, 7.124, 21.932], [4.929, 7.129, 21.912], [9.084, 3.708, 15.038], [3.002, 10.095, 15.41], [8.772, 5.38, 22.416], [0.582, 1.092, 15.254], [8.771, 1.88, 22.416], [0.939, 7.125, 23.511], [7.657, 7.132, 22.121], [6.179, 0.132, 23.504], [4.888, 8.881, 23.868], [2.508, 8.897, 18.675], [0.94, 3.624, 23.511], [2.4, 0.124, 22.11], [4.928, 3.627, 21.916], [1.452, 0.089, 18.269], [9.072, 0.113, 18.258], [3.826, 5.497, 20.262], [6.181, 3.631, 23.503], [1.113, 2.831, 17.338], [6.643, 7.083, 18.35], [7.328, 5.382, 23.933], [3.753, 1.844, 20.174], [2.403, 3.627, 22.114], [10.144, 8.88, 23.888], [7.947, 8.682, 18.444], [6.29, 1.747, 19.862], [2.09, 1.873, 23.928], [4.015, 10.494, 18.158], [6.181, 7.132, 23.5], [6.289, 5.361, 20.087], [9.064, 8.802, 20.199], [5.14, 7.077, 19.778], [7.722, 5.326, 18.577], [3.796, 5.339, 16.378], [3.52, 1.876, 22.396], [7.331, 1.883, 23.938], [7.653, 0.133, 22.122], [5.003, 3.733, 19.785], [7.328, 8.883, 23.934], [3.519, 5.379, 22.396], [5.063, 0.175, 19.905], [2.4, 7.127, 22.109], [8.771, 8.882, 22.415], [7.102, 0.985, 16.887], [0.987, 5.289, 16.436], [1.053, 5.244, 19.509], [4.927, 0.13, 21.915], [10.148, 1.874, 23.885], [10.179, 0.12, 21.929], [0.025, 7.062, 19.834], [7.738, 2.008, 18.528], [9.095, 0.137, 15.905], [3.817, 8.895, 20.286], [10.146, 7.027, 16.255], [6.479, 3.668, 18.294], [0.929, 5.794, 13.053], [3.398, 3.777, 18.53], [8.147, 8.659, 16.341], [9.041, 3.591, 18.318], [4.257, 3.856, 15.307], [0.646, 3.436, 15.509], [0.418, 9.17, 16.048], [5.05, 0.363, 16.213], [7.4, 8.066, 14.319], [2.341, 3.601, 14.495], [10.278, 8.059, 12.073], [9.036, 1.828, 20.254], [8.693, 1.782, 12.084], [7.028, 5.588, 14.035], [3.917, 9.507, 13.268], [1.27, 7.372, 18.076], [2.225, 4.35, 12.232]]}, "structure_after_r2SCAN": {"cell_angstrom": [10.5, 10.5, 29.0], "elements": "Si O O O O O Si O O O O O Si Si O Si O O O Si O O O Si O Si Si Si O O Si Si O Si Si Si O O O Si Si O Si O O Si O O O O O Si O Si O O O O Si O Si O Si O O O O O O O O O O O O O O O Hf Hf O O O O O Hf Hf Hf Hf O O O O O O O Hf O Hf Hf O Hf O Hf Hf O O O O O Hf O O O O O O Hf O O O Hf O O Hf Hf O Hf O O Hf O Hf Hf O Hf O O O O O O Hf Hf Gd O Gd O O O O O Zr Zr O Gd Gd O O O O O Gd O Gd", "tags": "110111110011111110000100100001110110001000001000001010101010001011100111111222121221212111212211212222212221112112122112121111122212212211122211111111111111111111111", "positions_angstrom": [[10.152, 1.584, 11.527], [5.441, 9.421, 14.333], [5.498, 1.942, 7.631], [8.849, 9.498, 13.423], [0.585, 2.533, 12.399], [3.693, 7.43, 10.038], [2.459, 6.584, 9.324], [1.141, 9.376, 13.379], [8.62, 5.064, 6.531], [3.021, 6.167, 7.837], [4.021, 1.045, 12.436], [7.768, 3.451, 10.314], [4.976, 8.311, 10.45], [7.268, 2.356, 11.398], [6.483, 3.181, 12.542], [5.922, 4.711, 12.598], [8.982, 5.488, 11.566], [2.45, 4.68, 5.628], [6.457, 4.384, 7.86], [3.416, 8.642, 6.092], [3.221, 0.674, 7.271], [8.146, 5.82, 9.133], [1.993, 8.897, 6.888], [6.089, 3.212, 6.809], [6.367, 5.429, 11.192], [8.752, 9.887, 7.153], [2.376, 6.126, 6.322], [6.188, 8.374, 7.643], [5.011, 3.895, 5.805], [3.845, 1.72, 9.777], [10.205, 9.274, 12.515], [4.635, 0.909, 10.956], [9.232, 0.253, 5.854], [7.838, 5.065, 10.518], [7.483, 4.46, 14.996], [0.744, 7.982, 7.415], [3.233, 3.182, 7.624], [9.786, 8.64, 7.326], [1.171, 7.561, 8.949], [7.53, 5.58, 7.647], [8.826, 3.444, 6.432], [0.48, 1.343, 7.471], [0.002, 1.269, 5.912], [3.533, 9.895, 5.062], [2.116, 5.362, 10.281], [3.462, 3.5, 6.024], [7.404, 2.807, 5.961], [4.726, 8.61, 7.025], [8.807, 0.345, 8.472], [3.287, 2.171, 5.118], [4.361, 4.622, 13.0], [3.953, 1.818, 8.173], [-0.071, -0.023, 11.478], [2.821, 0.724, 5.665], [6.217, 1.254, 10.828], [9.991, 2.781, 5.504], [4.324, 9.832, 10.634], [9.069, 2.975, 7.974], [1.18, 10.085, 14.904], [6.768, 6.92, 7.225], [9.789, 1.638, 8.531], [0.836, 6.633, 6.484], [9.925, 6.367, 12.553], [7.237, 9.408, 6.979], [5.461, 8.053, 11.987], [10.347, 2.0, 9.972], [9.096, 6.807, 13.886], [3.229, 7.18, 5.411], [1.272, 0.677, 5.15], [7.822, 5.505, 16.195], [3.668, 2.122, 16.229], [6.099, 8.421, 9.276], [3.568, 7.228, 17.944], [8.858, 5.336, 19.924], [0.863, 1.926, 19.523], [9.959, 5.334, 23.513], [1.902, 5.339, 23.552], [7.47, 3.591, 21.744], [2.38, 1.822, 17.934], [0.754, 0.084, 23.133], [6.142, 3.567, 15.2], [9.996, 3.583, 21.556], [1.903, 8.833, 23.552], [8.996, 6.988, 17.983], [4.703, 5.345, 23.494], [10.264, 0.125, 19.422], [3.334, 8.838, 22.018], [10.207, 3.544, 19.441], [2.318, 5.542, 17.593], [6.154, 9.242, 19.112], [4.705, 1.845, 23.496], [0.895, 8.816, 19.782], [9.996, 7.085, 21.556], [4.744, 7.09, 21.536], [8.883, 3.642, 14.733], [2.782, 10.026, 15.13], [8.587, 5.341, 22.04], [0.369, 1.015, 14.928], [8.586, 1.841, 22.04], [0.754, 7.086, 23.135], [7.472, 7.093, 21.745], [5.995, 0.093, 23.128], [4.703, 8.842, 23.492], [2.296, 8.854, 18.338], [0.755, 3.585, 23.135], [2.216, 0.085, 21.734], [4.744, 3.588, 21.54], [1.235, 0.038, 17.952], [8.862, 0.07, 17.913], [3.619, 5.468, 19.894], [5.996, 3.592, 23.127], [0.877, 2.741, 17.016], [6.455, 7.045, 18.05], [7.143, 5.343, 23.557], [3.546, 1.798, 19.834], [2.218, 3.588, 21.738], [9.959, 8.841, 23.512], [7.745, 8.641, 18.078], [6.064, 1.706, 19.473], [1.905, 1.834, 23.552], [3.776, 10.448, 17.834], [5.996, 7.093, 23.124], [6.061, 5.317, 19.738], [8.868, 8.775, 19.848], [4.93, 7.04, 19.418], [7.513, 5.284, 18.262], [3.62, 5.322, 16.1], [3.335, 1.838, 22.02], [7.146, 1.844, 23.562], [7.468, 0.094, 21.746], [4.802, 3.684, 19.417], [7.143, 8.844, 23.558], [3.334, 5.34, 22.02], [4.848, 0.136, 19.545], [2.215, 7.088, 21.733], [8.586, 8.844, 22.039], [6.93, 0.991, 16.533], [0.808, 5.195, 16.15], [0.838, 5.196, 19.184], [4.743, 0.091, 21.539], [9.963, 1.835, 23.509], [9.994, 0.081, 21.553], [-0.169, 7.016, 19.48], [7.544, 1.972, 18.187], [8.825, 0.081, 15.517], [3.623, 8.856, 19.934], [9.938, 6.946, 15.934], [6.276, 3.637, 17.965], [0.722, 5.549, 12.996], [3.161, 3.73, 18.218], [7.881, 8.624, 16.014], [8.829, 3.551, 17.976], [4.094, 3.789, 15.093], [0.451, 3.351, 15.165], [0.194, 9.104, 15.753], [4.88, 0.347, 15.91], [7.079, 7.985, 13.803], [2.223, 3.518, 14.298], [10.22, 7.815, 11.814], [8.83, 1.791, 19.898], [8.578, 1.65, 11.991], [6.824, 5.493, 13.764], [3.713, 9.436, 13.026], [1.079, 7.308, 17.761], [2.095, 4.15, 12.082]]}, "run_times": ["melt and quench of 2 cells with the learned potential PET-MAD, 64 runs (165 atoms): 2,067 to 12,737 s each on 4 vCPUs (AMD EPYC, Intel Xeon).", "r²SCAN relaxation in VASP, 128 runs (165 atoms): 1,001 to 4,158 s each on 16 vCPUs (AMD EPYC, Intel Xeon).", "HSE06 single point in VASP, 4 runs (165 atoms): 1,374 to 1,859 s each on 16 vCPUs (AMD EPYC, Intel Xeon)."]}